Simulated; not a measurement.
{"formula": "BaHfN2", "space_group": "P4/nmm", "property": "point defect", "of": {"defect": "S on N's site", "site": ["N", "2c", 0.25, 0.25, 0.679]}, "method": {"name": "r²SCAN supercell at one k-point, searched from several starting structures in PBEsol, relaxed in VASP, given its energies by single points in our DFT code, corrected for its size, and set against HSE06's band edges", "program": "VASP 6.6.1 for the supercells' structures, with our DFT code for their energies, our DFT code for the band edges and the permittivity, and pydefect 0.10.1 for the correction", "known_error": "Twenty donors' levels were 0.15 eV from measured ones on average, but the seven deeper than 0.1 eV were 0.4 off and the worst 1.4; formation energies were 0.5 eV off for Schottky and Frenkel pairs, nearly all in halides, and a like calculation of neutral oxygen vacancies was 0.8 eV off. All those tests but the oxygen vacancies' had VASP's energies for the supercells, and not our DFT code's. The cells weren't relaxed again in our DFT code, which would usually change the energies only slightly."}, "notes": ["Only the nearest neighbours are listed, so longer bonds may be left out.", "The remaining notes are on the crystal's structure and ground state.", "The gap in r²SCAN is typically 20 to 30% too narrow, by our tests."], "caution": "Some of these results are doubtful; see the notes after them.", "values": {"host_band_gap_eV": 2.29, "stable_charges": [1, 0], "further_charges_may_be_stable": true, "transition_levels": [{"charges": "+1/0", "above_valence_band_eV": 2.28, "below_conduction_band_eV": 0.01, "kind": "shallow donor"}], "formation_energy_with_fermi_level_at_valence_band_top_eV": {"+1": -0.32, "0": 1.96}, "formation_energy_with_fermi_level_in_mid_gap_eV": 0.82, "growth_for_these_energies": {"favours_the_defect": "most", "chemical_potentials_from_elements_at_0_K_eV": {"S": -4.14, "N": -1.75}, "in_equilibrium_with": ["solid BaS from the Materials Project", "solid HfN from OQMD"]}}, "structure": {"origin_choice": 2, "cell": {"a": 4.132, "c": 8.394}, "sites": [["Ba", "2c", 0.25, 0.25, 0.3486], ["Hf", "2c", 0.25, 0.25, 0.9145], ["N", "2a", 0.75, 0.25, 0], ["N", "2c", 0.25, 0.25, 0.679]], "relaxed_in": "r²SCAN", "starting_structure": "a calculated one from the Materials Project"}, "ground_state": {"method": "r²SCAN", "program": "our DFT code", "energy_above_hull_meV_per_atom": 0, "magnetic_order": "none"}, "notes_on_the_results": {"notes": ["Charges from +1 to −1 were calculated, in a supercell of 64 atoms whose images lie 11.7 Å apart. There, at one mean-value k-point, away from Γ, VASP relaxed eight defect structures with PBEsol, and then, with r²SCAN, the best at each charge that the defect held. A relaxation stops, often at its first step in the second functional, once it is predicted to gain under 4 meV more in the first or 8 meV in the second, and that gain is counted. One that runs out of steps may have up to 50 meV left. The size correction (after Kumagai and Oba) uses a static permittivity of 20 to 31 by axis. Of two sites it is on the one that is lowest at a charge of +1, by 2.77 eV in PBEsol. Its other charges were started only there, and on another site its levels may differ.", "Aligned by the mean electrostatic potential, HSE06's valence-band top lies 0.46 eV below r²SCAN's, and its conduction-band bottom 0.12 eV above r²SCAN's, whose gap is 1.70 eV with the supercell's settings. These values leave out spin–orbit coupling, which narrows the ground state's gap by 0.07 eV. Unless it is said below, a deep level stays put while those edges move, so its depth changes by that edge's shift.", "The formation energies and levels are from single points in our DFT code with r²SCAN, at the same k-point, on the structures that VASP relaxed: the perfect cell's and the defect's at a charge of +1. The elements' energies are our DFT code's too, as the chemical potentials are. The structures, the spins, the orbitals that decide which states count and the band masses are VASP's. So are r²SCAN's own gap and band edges above.", "The level (+1/0) is shallow: no deeper state of its electron was found by a search that began in PBEsol, and a hydrogen-like model with a calculated band mass of 0.33 free-electron masses binds it by under 0.01 eV.", "At a charge of +1, it has 1 Hf at 2.39 Å and 5 Ba at 2.93 to 3.10 Å, where N had 1 Hf at 1.98 Å and 5 Ba at 2.77 to 2.93 Å.", "At a charge of −1 the extra electrons spread widely from each of the search's usual starting structures that settled in PBEsol, whose conduction band lies too low. So three distorted starting structures were relaxed again at a k-point where that band lies 0.69 eV higher. None gave a settled structure with those electrons localised in the gap. A DX centre isn't ruled out.", "N₂ is taken as no richer than at 1000 K and 1 bar, and all else is at 0 K. With the Fermi level less than 0.32 eV above the valence-band top its energy is below zero, so it would form until it had pushed the Fermi level back."]}, "run_times": {"this_property": ["Our DFT code, r²SCAN single point, 3 runs: from 10 s (8 atoms, 64 k-points) to 47 s (64 atoms, 1 k-point, charged cell) on 4 vCPUs (Intel Xeon), summing to 87 s.", "Our DFT code, HSE06 single point with band energies (8 atoms, 64 k-points, bands at 1 k-point): 25 s on 16 vCPUs (AMD EPYC).", "Our DFT code, r²SCAN single point with band energies (8 atoms, 128 k-points, bands at 4 k-points): 8 s on 4 vCPUs (AMD EPYC).", "Our DFT code, r²SCAN DFPT Γ-point phonons, permittivity and Born charges with their ground state (8 atoms, 100 k-points, further k-points of its own for the field's response): 25 s on 16 vCPUs (AMD EPYC).", "pydefect, finite-size charge corrections, 7 runs: 2 to 3 s each on 4 vCPUs (Intel Xeon), summing to 15 s.", "Its runs, timed or not, include those on the perfect crystal, and any on an element, but not those behind its hull of competing phases."]}}